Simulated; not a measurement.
{"formula": "Ca2PCl", "space_group": "C2/c", "property": "refractive index and optical absorption", "method": {"name": "r²SCAN+rVV10 by independent particles, moved to HSE06's gap, without excitons, local fields, phonons or spin–orbit coupling", "program": "dft", "known_error": "In our tests on 54 crystals with direct gaps over 1.2 eV, it missed the refractive index measured below the gap by 3% on average, while Abbe numbers were about a quarter too high, and absorption near the edge was often only half the measured."}, "notes": ["The onsets share the error of HSE06's gap. In our tests on 150 semiconductors to which it gave 1 to 4 eV, HSE06 missed the measured gap by 0.3 eV on average, and was up to about 1 eV too narrow in ionic ones.", "The remaining notes are on the crystal's structure and ground state.", "The gap in r²SCAN+rVV10 is typically 20 to 30% too narrow, by our tests."], "values": {"refractive_index_at_long_wavelengths": 2.31, "electronic_permittivity": 5.33, "refractive_index_at_589_nm": 2.55, "refractive_index_at_589_nm_by_polarisation": {"at 16° from a": 2.48, "along b": 2.54, "at 18° from c": 2.64}, "birefringence_at_long_wavelengths": 0.054, "birefringence_at_589_nm": 0.155, "abbe_number": null, "onset_of_direct_absorption_at_1_per_μm_eV": 2.42, "onset_above_band_gap_eV": 0.22, "onset_of_direct_absorption_at_10_per_μm_eV": 2.78, "direct_absorption_at_589_nm_per_μm": 0, "efficiency_of_an_ideal_solar_cell_0.5_μm_thick_by_direct_absorption_percent": 12.7}, "structure": {"cell": {"a": 8.192, "b": 16.291, "c": 7.194, "beta": 124.5}, "sites": [["Ca", "8f", 0.2132, 0.0631, 0.2221], ["Ca", "8f", 0.2351, 0.1882, 0.7216], ["P", "4e", 0, 0.193, 0.25], ["P", "4e", 0, 0.9323, 0.25], ["Cl", "4e", 0, 0.444, 0.25], ["Cl", "4e", 0, 0.6807, 0.25]], "relaxed_in": "r²SCAN+rVV10", "starting_structure": "a guess, made by putting other elements into another crystal's structure, and relaxing or resizing it with learned potentials"}, "ground_state": {"method": "r²SCAN+rVV10", "program": "dft", "energy_above_hull_meV_per_atom": 0, "magnetic_order": "none"}, "notes_on_the_results": {"notes": ["Every transition is moved up by 0.51 eV, which makes the least direct gap 2.19 eV, as in HSE06. That is also its band gap.", "The transition across r²SCAN+rVV10's least direct gap, at Γ, is forbidden or nearly so: its Kane energy 2|p|²/m is under 0.01 eV. The first transition at that point whose mean Kane energy is 1 eV or more lies 0.54 eV higher.", "Some polarisation reaches 1 per μm at 2.40 eV, and at 2.62 eV all of them do, a spread of 0.22 eV. The first polarisation lies at 22° from c and the last at 12° from a, 90° apart.", "Up to 9 eV, the mean ε₂, smoothed by 0.1 eV, has peaks of 5.5 at 4.1 eV, 5.6 at 5.2 eV and 5.1 at 6.8 eV.", "The mean index rises by 0.3320 from 656 to 486 nm, for an Abbe number of 4.7, which doesn't count, since the crystal absorbs at or near those wavelengths.", "Sunlight (AM1.5G) offers 10.7 mA/cm² above the band gap of 2.19 eV, of which a film 500 nm thick on a mirror, with no reflection at its front, absorbs 7.3. With only the radiative loss of a perfect absorber with that gap, a film's efficiency would be 12.7%."]}, "run_times": {"this_property": ["HSE06 single point with band energies (16 atoms, 36 k-points, bands at 6 k-points): 20 s on 16 vCPUs (AMD EPYC).", "r²SCAN+rVV10 single point with independent-particle optics (16 atoms, 45 k-points, 177 bands, k·p interpolation between the k-points): 3.3 min on 4 vCPUs (Intel Xeon).", "r²SCAN+rVV10 single point with independent-particle optics (16 atoms, 45 k-points, 1 k-point for the optics, 68 empty bands): 74 s on 4 vCPUs (Intel Xeon).", "Together these used 23 vCPU-minutes."]}}